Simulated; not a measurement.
{"conductor": "RhAl (CsCl type)", "boundary": "Σ5 (430)/(100)[001] asymmetric tilt boundary", "disorientation_deg": 36.9, "series": ["The resistance of grain boundaries in RhAl (CsCl type): the misorientation of the (310) twin, on other planes through [001]", "The resistance of the Σ5 (430)/(100)[001] asymmetric tilt boundary in cubic conductors"], "method": "Landauer transmission at zero bias between two semi-infinite perfect crystals, from plane-wave PAW DFT in our DFT code, in r²SCAN, PBEsol and LAK (the meta-GGA of Lebeda, Aschebrock and Kümmel), all on one structure. The junction's potential comes from a slab of 336 atoms, with about 15 Å or more of each crystal, k-points that span 57 Å or more, Fermi–Dirac occupations at 300 K and no search for lower electronic states. Each crystal's potential comes from a bulk run of its own. The plane waves fade out smoothly around 450 eV in r²SCAN, 360 eV in PBEsol and 570 eV in LAK. The conductance per area, G, is averaged over the electrons' energies at 300 K, with the atoms at rest, and is summed over 714 inequivalent k-points in r²SCAN, which the program refined. With G₁ and G₂ the perfect crystals' ballistic conductances, the specific resistance is 1/G − (1/G₁ + 1/G₂)/2, a formula that takes the arriving electrons' directions to be randomised. 1 fΩ m² is 10⁻¹⁵ Ω m². In r²SCAN, PBEsol and LAK we left out the program's second self-consistent run, at 300 K and on refined k-points.", "structure_found_by": "The clean boundary is flat, ordered and at 0 K. 3,178 trials on interatomic potentials, ranked by the learned potential PET-MAD, proposed its forms, at the crystal's own composition. r²SCAN relaxed the best in a periodic bicrystal, whose boundaries are about 14 Å apart, and this is the lowest that ended soundly, or the simplest that ties with it. It was then set between two perfect crystals at r²SCAN's lattice, which were held at the offset of that bicrystal's grains, and r²SCAN relaxed the 21 Å between them again, in a slab with about 7 Å or more of each.", "tests": "On 15 ordered grain boundaries in 11 conductors, 25 Å of each crystal in the slab changed the resistance by at most 0.5%. Relaxing a region about 10 Å thicker around each of those boundaries changed its resistance by at most 2%. As a second code, SIESTA with TBtrans repeated 200 of our smaller ordered boundaries in PBEsol, on the same structures and by the same formula. Of those, 95 had a guest, and 183 were drawn at random. It gave no result on 2 more. Our DFT code's whole resistance differed from SIESTA's by a median 1.3%, and by at most 20%.", "lab_check": "We found no usable measurement of the resistance of a boundary or fault in such a compound. On elemental metals' clean boundaries this method missed its lab check, as in earlier studies, since real polycrystals resisted up to several times as much.", "results": {"r²SCAN": {"specific_resistance_fOhm_m2": 4.06, "conductance_per_fOhm_m2": 0.1583, "perfect_crystal's_ballistic_conductance_per_fOhm_m2": {"lower grain": 0.418, "upper grain": 0.472}, "percent_of_channels_reflected": {"lower grain": 62.2, "upper grain": 66.5}, "percent_that_must_reflect_for_want_of_a_channel_at_the_same_wavevector_of_this_cell": {"lower grain": 5.0, "upper grain": 16.0}, "program's_estimate_of_the_k_sum's_error_in_the_conductance_percent": 0.7}, "PBEsol": {"specific_resistance_fOhm_m2": 3.8, "conductance_per_fOhm_m2": 0.1665, "perfect_crystal's_ballistic_conductance_per_fOhm_m2": {"lower grain": 0.428, "upper grain": 0.483}, "percent_of_channels_reflected": {"lower grain": 61.1, "upper grain": 65.5}, "percent_that_must_reflect_for_want_of_a_channel_at_the_same_wavevector_of_this_cell": {"lower grain": 5.0, "upper grain": 16.0}, "program's_estimate_of_the_k_sum's_error_in_the_conductance_percent": 0.7}, "LAK": {"specific_resistance_fOhm_m2": 4.52, "conductance_per_fOhm_m2": 0.1459, "perfect_crystal's_ballistic_conductance_per_fOhm_m2": {"lower grain": 0.404, "upper grain": 0.456}, "percent_of_channels_reflected": {"lower grain": 63.9, "upper grain": 68.0}, "percent_that_must_reflect_for_want_of_a_channel_at_the_same_wavevector_of_this_cell": {"lower grain": 5.0, "upper grain": 16.0}, "program's_estimate_of_the_k_sum's_error_in_the_conductance_percent": 0.7}}, "range_across_methods_as_percent_of_their_mean": 17.3, "resistivity_that_one_such_boundary_across_a_line_every_10_nm_would_add_uOhm_cm": {"r²SCAN": 40.6, "PBEsol": 38.0, "LAK": 45.2}, "copper_calculated_likewise": {"boundary": "Σ5 (210)[001] symmetric tilt boundary", "specific_resistance_fOhm_m2": {"r²SCAN": 0.142, "PBEsol": 0.14, "LAK": 0.146}, "this_boundary's_over_that": {"r²SCAN": 29, "PBEsol": 27, "LAK": 31}}, "the_boundary": {"about": "In r²SCAN, for the clean boundary in the periodic bicrystal. A bond joins unlike atoms within 3.22 Å. An atom is disturbed if its neighbours lie, as a root mean square, over a tenth of the shortest bond from their places in either grain.", "lattice_constants_A": [2.979, 2.979, 2.979], "energy_J_m2": 1.697, "excess_volume_A3_per_A2": 0.48, "repeat's_area_A2": 88.7, "the_boundary's_plane_is": "no mirror or glide plane", "disturbed_atoms_per_nm2": 42.8, "net_bonds_missing_per_nm2": 19.2, "shortest_distances_A": {"bicrystal": {"Al–Al": 2.62, "Al–Rh": 2.43, "Rh–Rh": 2.63}, "bulk": {"Al–Al": 2.98, "Al–Rh": 2.58, "Rh–Rh": 2.98}}}, "its_electrons": {"method": "r²SCAN", "percent_reflected_at_0.15_eV_below_the_Fermi_level_at_it_and_0.15_eV_above": [67, 65, 61]}, "structure": {"repeat_in_the_plane_A": [[5.9571, 0.0, 0.0], [2.9785, 14.8927, 0.0]], "lower_crystal": {"fills_the_heights_below_A": 3.236, "vectors_A": [[2.9785, 0.0, 0.0], [0.0, 14.8927, 0.0], [0.0, 4.17, 0.5957]], "atoms_A": [["Rh", 5.957, 7.744, 4.279], ["Al", 7.446, 7.446, 6.364]]}, "atoms_between_A": [["Al", 4.467, 1.488, 3.374], ["Al", 1.49, 1.488, 3.374], ["Rh", 5.957, 3.574, 3.68], ["Rh", 2.978, 3.574, 3.68], ["Al", 4.468, 5.665, 3.966], ["Al", 1.489, 5.665, 3.966], ["Rh", 5.957, 7.752, 4.282], ["Rh", 2.978, 7.751, 4.281], ["Al", 4.468, 9.836, 4.58], ["Al", 7.447, 9.836, 4.58], ["Rh", 5.957, 11.919, 4.876], ["Rh", 2.978, 11.919, 4.878], ["Al", 4.469, 14.001, 5.177], ["Al", 7.446, 14.001, 5.176], ["Rh", 2.978, 1.199, 5.461], ["Rh", 5.958, 1.199, 5.46], ["Al", 1.49, 3.284, 5.761], ["Al", 4.467, 3.284, 5.76], ["Rh", 2.978, 5.369, 6.041], ["Rh", 5.957, 5.367, 6.041], ["Al", 1.489, 7.462, 6.368], ["Al", 4.467, 7.462, 6.368], ["Rh", 5.957, 9.544, 6.666], ["Rh", 2.978, 9.541, 6.667], ["Al", 4.469, 11.625, 6.973], ["Al", 7.445, 11.625, 6.975], ["Rh", 5.958, 13.709, 7.25], ["Rh", 2.978, 13.707, 7.256], ["Al", 4.473, 0.901, 7.532], ["Al", 1.484, 0.899, 7.539], ["Rh", 2.979, 2.997, 7.836], ["Rh", 5.956, 2.995, 7.841], ["Al", 1.491, 5.091, 8.119], ["Al", 4.465, 5.091, 8.119], ["Rh", 5.957, 7.152, 8.415], ["Rh", 2.978, 7.152, 8.427], ["Al", 4.467, 9.241, 8.799], ["Al", 7.447, 9.24, 8.799], ["Rh", 5.957, 11.343, 9.033], ["Rh", 2.98, 11.35, 9.042], ["Al", 4.461, 13.395, 9.396], ["Al", 7.454, 13.396, 9.406], ["Rh", 2.986, 0.608, 9.572], ["Rh", 5.952, 0.603, 9.602], ["Al", 1.483, 2.695, 9.938], ["Al", 4.472, 2.692, 9.944], ["Rh", 5.956, 4.822, 10.177], ["Rh", 2.978, 4.813, 10.186], ["Al", 4.466, 6.937, 10.578], ["Al", 1.49, 6.937, 10.578], ["Rh", 5.957, 8.941, 10.774], ["Rh", 2.978, 8.954, 10.791], ["Al", 7.46, 11.021, 11.15], ["Al", 4.457, 11.017, 11.16], ["Rh", 5.955, 13.09, 11.442], ["Rh", 2.978, 13.2, 11.551], ["Al", 1.545, 0.33, 11.608], ["Al", 4.409, 0.316, 11.697], ["Rh", 2.973, 2.443, 12.017], ["Rh", 5.954, 2.359, 12.041], ["Al", 1.475, 4.5, 12.167], ["Al", 4.478, 4.496, 12.17], ["Rh", 5.955, 6.614, 12.665], ["Rh", 2.977, 6.624, 12.67], ["Rh", 5.969, 10.557, 13.075], ["Rh", 2.973, 10.627, 13.107], ["Rh", 2.877, 0.027, 13.628], ["Al", 7.375, 12.556, 13.763], ["Al", 4.553, 12.47, 13.812], ["Al", 3.153, 14.877, 13.843], ["Al", 4.456, 8.652, 13.882], ["Al", 7.459, 8.648, 13.894], ["Al", 4.43, 2.484, 14.222], ["Al", 1.532, 2.527, 14.234], ["Al", 1.487, 5.717, 14.486], ["Al", 4.465, 5.717, 14.486], ["Rh", 2.976, 7.273, 15.714], ["Rh", 5.954, 7.267, 15.714], ["Rh", 2.97, 13.229, 15.724], ["Rh", 5.951, 10.197, 15.748], ["Rh", 2.975, 10.198, 15.762], ["Rh", 2.975, 4.197, 15.809], ["Rh", 5.954, 4.19, 15.811], ["Rh", 5.953, 13.253, 15.816], ["Rh", 5.95, 1.298, 15.878], ["Rh", 2.972, 1.279, 15.944], ["Al", 4.464, 11.7, 17.13], ["Al", 7.438, 11.697, 17.131], ["Al", 4.466, 8.797, 17.173], ["Al", 7.44, 8.797, 17.172], ["Al", 1.483, 5.742, 17.248], ["Al", 4.467, 5.743, 17.25], ["Al", 7.456, 14.656, 17.262], ["Al", 4.447, 14.654, 17.263], ["Al", 1.487, 2.746, 17.309], ["Al", 4.459, 2.749, 17.31], ["Rh", 2.974, 7.255, 18.712], ["Rh", 5.953, 7.254, 18.714], ["Rh", 5.952, 10.225, 18.75], ["Rh", 2.974, 10.229, 18.753], ["Rh", 2.973, 13.175, 18.764], ["Rh", 2.974, 4.269, 18.8], ["Rh", 5.952, 13.173, 18.774], ["Rh", 5.952, 4.264, 18.804], ["Rh", 5.952, 1.27, 18.826], ["Rh", 2.973, 1.276, 18.836], ["Al", 4.462, 8.741, 20.205], ["Al", 7.442, 8.741, 20.205], ["Al", 1.484, 5.771, 20.232], ["Al", 4.463, 5.771, 20.232], ["Al", 7.441, 11.698, 20.224], ["Al", 4.463, 11.698, 20.225], ["Al", 1.484, 2.77, 20.27], ["Al", 4.463, 2.77, 20.27], ["Al", 7.439, 14.662, 20.249], ["Al", 4.466, 14.662, 20.249], ["Rh", 2.974, 10.216, 21.737], ["Rh", 5.952, 10.215, 21.736], ["Rh", 2.974, 13.187, 21.748], ["Rh", 5.952, 13.185, 21.749], ["Rh", 5.952, 1.276, 21.766], ["Rh", 2.973, 1.277, 21.767], ["Rh", 5.952, 4.27, 21.755], ["Rh", 2.974, 4.271, 21.753], ["Rh", 5.952, 7.249, 21.722], ["Rh", 2.974, 7.249, 21.722], ["Al", 7.442, 11.701, 23.227], ["Al", 4.463, 11.701, 23.227], ["Al", 7.441, 14.68, 23.233], ["Al", 4.463, 14.68, 23.233], ["Al", 4.463, 2.774, 23.233], ["Al", 1.484, 2.774, 23.233], ["Al", 4.463, 5.759, 23.225], ["Al", 1.484, 5.759, 23.225], ["Al", 4.463, 8.73, 23.221], ["Al", 7.442, 8.73, 23.221]], "upper_crystal": {"fills_the_heights_above_A": 23.974, "vectors_A": [[0.0, 2.9785, 0.0], [-2.9785, 0.0, 0.0], [0.0, 0.0, 2.9785]], "atoms_A": [["Rh", 5.952, -4.674, 18.762], ["Al", 4.463, -3.185, 20.251]]}}, "run_times": ["r²SCAN relaxation between two leads, in our DFT code (232 atoms): 22 s on one H200.", "r²SCAN transmission in our DFT code (336 atoms): 821 s on one H100.", "PBEsol transmission in our DFT code (336 atoms): 768 s on one H100.", "LAK transmission in our DFT code (336 atoms): 1,064 s on one H100."]}